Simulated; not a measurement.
{"formula": "La3Ni8Zn3", "space_group": "Immm", "property": "optical response and colour of a metal", "method": {"name": "r²SCAN", "program": "dft", "known_error": "In our tests on 21 metals, its reflectance near 633 nm missed the measured one by 4 percentage points in the median, but by 19 to 28 in copper, TiN and AuAl₂, and in an earlier test by 38 in VN."}, "notes": ["The spectrum is that of independent particles, without local fields or spin–orbit coupling. The free electrons' damping isn't calculated, but taken as 0.1 eV. The transitions between bands are smeared by 0.1 eV, and their lifetimes, which would smooth peaks and dips, are left out.", "A reflectance is a flat surface's at normal incidence, and the colour is that of its mirror reflection in daylight. They and ε are means over polarisations. The film is free-standing and has that mean ε, and the sunlight is AM1.5G. The sphere is far smaller than the wavelength, and a value for a range is a mean over photon energy.", "r²SCAN misplaces the f levels of La, so the transitions from or to them are unreliable.", "The lowest plasmon is taken as the first energy at which ε₁ rises through zero with an ε₂ under 2, or under 5 if that zero is sharp. The strongest peak of energy loss can lie far higher. Over 8 eV ε₁ often grazes zero, so the plasmon can be many eV wide, and another zero could have counted. Its energy hasn't been tested against measurement."], "structure": {"cell": {"a": 4.096, "b": 9.214, "c": 12.338}, "sites": [["La", "2a", 0, 0, 0], ["La", "4i", 0, 0, 0.2929], ["Ni", "8l", 0, 0.2745, 0.1054], ["Ni", "8l", 0, 0.2922, 0.3011], ["Zn", "2d", 0.5, 0, 0.5], ["Zn", "4h", 0, 0.2248, 0.5]], "relaxed_in": "r²SCAN", "starting_structure": "a calculated one from the Alexandria database"}, "values": {"unscreened_plasma_energy_of_free_electrons_eV": 2.83, "least_unscreened_plasma_energy_over_polarisations_eV": 2.22, "polarisation_of_plasmon_and_onset": "along a", "lowest_plasmon_eV": 11.99, "interband_onset_eV": null, "reflectance_percent": {"450 nm": 53, "550 nm": 56, "633 nm": 58, "650 nm": 58}, "permittivity_at_633_nm": {"ε1": -1.0, "ε2": 23}, "interband_ε2": {"0.5 eV": 79, "0.75 eV": 40, "1 eV": 36, "1.25 eV": 32, "1.5 eV": 24, "2 eV": 22, "3 eV": 13, "5 eV": 6.7}, "plasmonic_quality_−ε1/ε2_at_633_nm": 0.04, "colour_CIELAB": {"L*": 80, "a*": 1, "b*": 3, "C*": 3}, "sunlight_absorbed_by_an_opaque_piece_percent": 41, "daylight_through_a_10_nm_film_percent": 22, "width_of_hyperbolic_range_eV": 0.0, "absorption_of_a_small_sphere_in_water_um2_per_um3": {"400 to 700 nm": 16, "700 to 1350 nm": 4.8}, "mean_interband_ε2_from_800_to_2500_nm": 38}, "ground_state": {"method": "r²SCAN", "program": "dft", "energy_above_hull_meV_per_atom": 60, "magnetic_order": "none"}, "notes_on_the_results": {"notes": ["The free electrons' plasma energy is 2.83 eV (3.6 along a, 2.2 along b and 2.5 along c). The plasmon is given for light polarised along a, where the crystal conducts best. That polarisation's ε₁ first rises through zero at 7.26 eV, but with an ε₂ of 3.0 that is too damped to count as a plasmon. With such a loss a zero counts only if its width is under a fifth of its energy, and this one's width is 5.83 eV. The lowest zero that is sharp, or has little loss, is the plasmon at 11.99 eV.", "For light polarised along a, the ε₂ of the transitions between bands is already over 1 at 0.3 eV, the lowest energy that is looked at, so no onset is given. A clear window, in which it stays under 1 just above the plasmon, is looked for only where the plasmon lies under 5 eV.", "At 633 nm, by axis, ε is −3.4 + 19i along a, 6.3 + 33i along b and −5.9 + 17i along c. Depending on the polarisation, it reflects 56% along a, 59% along b and 59% along c, a contrast of 3 points.", "The absorption of a small sphere of it in water has no strong, clear peak between 0.5 and 5 eV, but rises to 84 μm² per μm³ by 5 eV. The sphere's plasmon needs ε₁ near −3.5 and a small ε₂.", "From 0.3 eV, the lowest energy that is looked at, to 2.17 eV, ε₁ is negative for one polarisation and positive for another, and that is the widest of several such stretches. But to count as hyperbolic it has to be larger in size than ε₂ in both, and no such range is 0.05 eV wide. Within that stretch it comes nearest at 0.90 eV, where ε is −16 + 33i along a, 15 + 31i along b and −1.7 + 47i along c."]}, "run_times": {"this_property": ["r²SCAN single point with independent-particle optics (14 atoms, 288 k-points, 144-point k-mesh for the optics, 255 bands, k·p interpolation between the k-points): 5.7 min on 4 vCPUs (Intel Xeon)."]}}